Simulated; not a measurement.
{"formula": "Ca4GdO(BO3)3", "space_group": "Cm", "property": "the electronic and static permittivities, Born charges and optical vibrations at Γ", "method": {"name": "the dielectric response, starting from the crystal as relaxed in r²SCAN+D3", "program": "our DFT code", "run_in": "PBEsol", "as_run": ["Perturbation theory here doesn't take r²SCAN+D3 with spin, so the crystal was relaxed again in PBEsol. Its cell is then 0.2% smaller, and its gap on the k-mesh is 3.57 eV."], "in_general": "Perturbation theory gives the electronic permittivity and Born charges, without dispersion corrections. Where it can't take the ground state's functional, the crystal is relaxed in another. Harmonic vibrations give the ions' part. Against measurements, r²SCAN's electronic permittivity was typically 5% off (HSE06's 2%), at worst 31% high or 66% low, and the top frequency 3%. Across 120 crystals, r²SCAN's static permittivity was typically 4% off below 20, and 21% above. Our DFT code gives the electrons' response and force constants. A repeat uses VASP. Our own scripts take slopes where VASP gives only forces or Berry phases, impose symmetry and sum rules, find the modes, and apply Gonze and Lee's formulas.", "caveats": ["In our tests on other crystals, without a U, PBEsol's electronic permittivity was typically 10% above measurement, and more at narrow gaps."]}, "notes": ["Our DFT code calculated the response to a field and the vibrations at Γ by perturbation theory in PBEsol, for the relaxed crystal, in its magnetic order."], "values": {"electronic_permittivity": 3.31, "static_permittivity": 11.4, "refractive_index": 1.82, "birefringence": 0.034, "lowest_optical_vibration_at_Γ_in_cm⁻¹": 37, "highest_vibration_at_Γ_without_the_longitudinal_shift_in_cm⁻¹": 1334, "highest_vibration_at_Γ_with_the_longitudinal_shift_in_cm⁻¹": 1340}, "structure": {"cell": {"a": 8.051, "b": 15.937, "c": 3.538, "beta": 101.27}, "sites": [["Ca", "4b", 0, 0.1126, 0], ["Ca", "4b", 0.123, 0.3171, 0.3285], ["Gd", "2a", 0.3591, 0, 0.6717], ["B", "2a", 0.7341, 0, 0.3729], ["B", "4b", 0.3102, 0.1942, 0.7558], ["O", "2a", 0.1848, 0, 0.0913], ["O", "2a", 0.5597, 0, 0.2746], ["O", "4b", 0.1526, 0.1716, 0.5578], ["O", "4b", 0.3203, 0.4251, 0.4218], ["O", "4b", 0.3291, 0.2687, 0.9538], ["O", "4b", 0.4485, 0.1427, 0.7516]], "relaxed_in": "r²SCAN+D3", "starting_structure": "a measured one from the Crystallography Open Database"}, "notes_on_the_results": {"notes": ["Perturbation theory here doesn't take r²SCAN+D3 with spin, so the crystal was relaxed again in PBEsol. Its cell is then 0.2% smaller, and its gap on the k-mesh is 3.57 eV. In our tests on other crystals, without a U, PBEsol's electronic permittivity was typically 10% above measurement, and more at narrow gaps.", "Electronic permittivity ε∞, with the ions held: 3.33 along b, and from 3.24 to 3.36 in the plane of a and c, with a mean of 3.31. Well below the gap and above the vibrations, the mean gives a refractive index of 1.820, and the birefringence is 0.034.", "Born charges in e, as means over directions, with their range over an element's sites: Ca +2.41 to +2.47, Gd +3.77, B +1.92 to +2.10, O −2.38 to −1.87.", "Static permittivity, with the ions free and the cell held: 13.1 along b, and from 9.31 to 11.9 in the plane of a and c, with a mean of 11.4. Of the 8.13 that the ions add to the mean, 1.28 comes from the vibration at 127 cm⁻¹ (kinetic energy 50% O and 38% Ca), 0.82 from that at 311 cm⁻¹ (56% O and 36% Ca) and 0.75 from that at 244 cm⁻¹ (75% O, 12% Ca and 10% B). The lowest vibration that adds 0.1 or more is at 92 cm⁻¹ (52% Gd, 27% O and 18% Ca), and adds 0.41. The polar vibrations' mean frequency, weighted by what each adds and taken over inverse squares, is 178 cm⁻¹. That leaves out those under 92 cm⁻¹, which together add only 0.04.", "Optical vibrations at Γ, without the longitudinal shift, run from 37 to 1334 cm⁻¹, and number 51. The lowest one's kinetic energy is 50% O, 28% Ca and 22% Gd, and the highest one's 70% B and 30% O. With the field that a long polar wave brings, the highest frequency in any direction is 1340 cm⁻¹."]}, "run_times": {"this_calculation": ["Our DFT code, PBEsol single point (36 atoms, 24 k-points, spin-polarised): 68 s on 4 vCPUs (Intel Xeon).", "Our DFT code, PBEsol single point (36 atoms, 90 k-points, spin-polarised): 56 s on 16 vCPUs (AMD EPYC).", "Our DFT code, PBEsol relaxation (36 atoms, 24 k-points, spin-polarised, 8 steps): 97 s on 16 vCPUs (AMD EPYC).", "Our DFT code, PBEsol single point with band energies, 2 runs (36 atoms, 90 k-points, spin-polarised): 95 s (bands at 67 k-points) and 95 s (bands at 27 k-points) on 16 vCPUs (AMD EPYC).", "Our DFT code, PBEsol DFPT Γ-point phonons, permittivity and Born charges with their ground state (36 atoms, 24 k-points, spin-polarised): 61 min on 16 vCPUs (AMD EPYC).", "Together these used 18 vCPU-hours."]}}